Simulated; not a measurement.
{"formula": "Mg2CuIn", "space_group": "P6_3/mmc", "property": "relaxed structure and formation energy", "method": {"name": "r²SCAN", "program": "dft", "known_error": "On alloys and other crystals with few anions or none in our tests, it missed measured formation enthalpies by 0.05 eV per atom and volumes by 1.5% on average. Its competing phases and elements may have used any of our builds. Put on one zero, their energies agreed within 0.13 meV per atom in nine of ten, but about one magnetic run in fifty ended in another state."}, "notes": ["A learned potential took the relaxation's first steps, and DFT finished it. No distortion of lower symmetry was looked for, except any that an order of spins or orbitals brings, so the crystal may be unstable against one.", "The hull is built from a list of measured and predicted phases of these elements, in the same method. Most of those were relaxed by a learned potential and then loosely by DFT, which in a few left the potential's cell as it was.", "In our tests the cohesive energies of 22 transition metals missed by 0.4 eV per atom on average, and a compound carries its elements' errors in proportion.", "The states at the Fermi level are averaged over about 0.1 eV.", "The formation energy is relative to hcp Mg, fcc Cu and tetragonal In.", "Our list of phases has no other structure of this formula, so none was compared."], "values": {"formation_energy_eV_per_atom": -0.09, "energy_above_hull_meV_per_atom": 42, "cohesive_energy_eV_per_atom": 2.52, "band_gap_eV": 0.0, "states_at_fermi_level_per_eV_per_atom": 0.26, "unenhanced_sommerfeld_coefficient_mJ_per_K2_per_mol_of_atoms": 0.62, "density_g_per_cm3": 4.92, "volume_Å3_per_atom": 19.14, "magnetic_order": "none", "dimensions_of_bonding": 3, "is_polar": false, "nearest_neighbours_Å": {"Cu–In": 2.64, "Mg–Cu": 2.78}, "neighbours": {"Mg": "4 Cu (1 at 2.78 and 3 at 3.01 Å), 4 Mg (1 at 2.93 and 3 at 2.94 Å) and 3 In at 3.01 Å", "Cu": "3 In at 2.64 Å and 8 Mg (2 at 2.78 and 6 at 3.01 Å)", "In": "3 Cu at 2.64 Å and 6 Mg at 3.01 Å"}, "lowest_mixture_of_other_formulas": [{"formula": "Mg2In", "space_group": "P-62m", "share_of_atoms": 0.5, "formation_energy_eV_per_atom": -0.13, "structure_is_from": "the Materials Project"}, {"formula": "Mg2Cu3In", "space_group": "P6_3/mmc", "share_of_atoms": 0.5, "formation_energy_eV_per_atom": -0.133, "structure_is_by_analogy": true}], "energy_above_that_mixture_meV_per_atom": 42}, "structure": {"cell": {"a": 4.565, "c": 8.483}, "sites": [["Mg", "4f", "1/3", "2/3", 0.5774], ["Cu", "2c", "1/3", "2/3", 0.25], ["In", "2b", 0, 0, 0.25]], "relaxed_in": "r²SCAN", "before_relaxation": {"source": "a calculated one from the Alexandria database", "space_group": "P6_3/mmc", "cell": {"a": 4.617, "c": 8.518}, "sites": [["Mg", "4f", "1/3", "2/3", 0.5756], ["Cu", "2c", "1/3", "2/3", 0.25], ["In", "2b", 0, 0, 0.25]]}}, "notes_on_the_results": {"notes": ["No moments survive from a start with parallel spins."]}, "run_times": {"relaxation_and_ground_state": ["The learned potential PET-MAD, first guess at the structure, which DFT may not use (8 atoms): 11 s on 4 vCPUs (Intel Xeon).", "r²SCAN single point, 4 runs (8 atoms): from 8 s (320 k-points, light settings) to 11 s (726 k-points) on 4 vCPUs, summing to 38 s.", "r²SCAN relaxation (8 atoms, 320 k-points, 5 steps): 12 s on 4 vCPUs (Intel Xeon).", "r²SCAN single point with band energies (8 atoms, 405 k-points, bands at 147 k-points): 18 s on 4 vCPUs (Intel Xeon).", "Together these used 5.3 vCPU-minutes."]}}